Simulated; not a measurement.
{"formula": "SrInGa", "space_group": "Imm2", "property": "orbital make-up of the electronic states", "method": {"name": "r²SCAN, with Löwdin's projections of the states", "program": "our DFT code", "known_error": "In our tests on 61 crystals, our DFT code and VASP agreed within 0.05 eV on a centre and 1 point on a share nine times in ten, but another choice of orbitals often changes a share by 10 to 60% of itself, and typically moves a centre by 0.1 eV, or by 0.3 for an early metal's d and 0.7 for a metal's p."}, "notes": ["Our DFT code projects the states on free atoms' orbitals, made orthogonal by Löwdin's method, and our own script averages over energy, so counts and shares are approximate.", "A shell's centre is the mean energy of the middle 80% of its filled states, over all its element's atoms, and its marks are the means around their 10% and 90% points. Its count includes its share of the bonds, so a formally empty shell has one too.", "Energies are from the Fermi level, and states are counted down to −17 eV. A shell may have gaps between its marks, so its centre is a mean and needn't be a level. Weight in a distant band can pull a mark far out, and the centre too.", "Densities of states are of both spins, and are converged to about 5%, except beside narrow peaks and in dips. Those at the Fermi level are averaged over about 0.1 eV, so beside a steep edge they take in its tail.", "The rest of the states lies in shells that aren't named, such as most elements' outer s, or in no orbital, as between the atoms. Most metals' empty p shells aren't projected on, so their neighbours' counts and shares take in part of that weight.", "The empty d shell of Sr is projected on for the shares, and not for the counts.", "The d shell of Sr is wide enough to take in part of the neighbours' states, so its weight at the Fermi level can be too high.", "These states are calculated without spin–orbit coupling, which would split In 5p."], "structure": {"cell": {"a": 4.931, "b": 7.996, "c": 8.134}, "sites": [["Sr", "2a", 0, 0, 0], ["Sr", "2b", 0, 0.5, 0.0876], ["In", "4d", 0, 0.1939, 0.3855], ["Ga", "4d", 0, 0.3262, 0.7079]], "relaxed_in": "r²SCAN", "starting_structure": "a calculated one from the Alexandria database"}, "values": {"filled_shells": {"In 5s": {"electrons_per_atom": 1.2, "centre_eV": -5.99, "lower_mark_eV": -8.5, "upper_mark_eV": -2.8}, "In 5p": {"electrons_per_atom": 2.5, "centre_eV": -2.59, "lower_mark_eV": -6.8, "upper_mark_eV": -0.8}, "Ga 4s": {"electrons_per_atom": 1.2, "centre_eV": -6.53, "lower_mark_eV": -8.7, "upper_mark_eV": -2.9}, "Ga 4p": {"electrons_per_atom": 2.5, "centre_eV": -2.7, "lower_mark_eV": -6.5, "upper_mark_eV": -0.8}}, "states_at_the_fermi_level_per_eV_per_atom": 0.21, "mean_states_per_eV_per_atom_in_ranges_from_the_fermi_level": {"−1.5 to 0 eV": 0.37, "−0.3 to 0 eV": 0.19, "0 to 0.3 eV": 0.27, "0 to 1.5 eV": 0.53}, "shares_at_the_fermi_level_percent": {"In 5p": 28, "Sr 4d": 27, "Ga 4p": 25, "Ga 4s": 8, "In 5s": 4, "the rest": 6}, "states_at_the_fermi_level_per_eV_per_atom_of_its_element": {"Sr 4d": 0.17, "In 5s": 0.028, "In 5p": 0.18, "Ga 4s": 0.051, "Ga 4p": 0.16}}, "ground_state": {"method": "r²SCAN", "program": "our DFT code", "energy_above_hull_meV_per_atom": 56, "magnetic_order": "none"}, "notes_on_the_results": {"notes": ["Within 1.5 eV of the Fermi level the density of states, per eV and atom and averaged over about 0.1 eV, is highest (0.74) at +1.40 eV. Within 1.5 eV of the Fermi level it is lowest (0.18) at −0.15 eV."]}, "run_times": {"this_property": ["Our DFT code, r²SCAN single point with density of states, 2 runs (6 atoms, 9×9×9 k-mesh, 16×16×16 k-mesh for the density of states): 44 s each on 16 vCPUs (AMD EPYC).", "Of these, the runs added for the analysis of the shells (methods run: r²SCAN) used 12 vCPU-minutes.", "Of these, the runs added for the analysis of the Fermi level (methods run: r²SCAN) used 12 vCPU-minutes.", "A calculation may also rest on runs that weren't added for it."]}}